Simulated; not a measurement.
{"formula": "Mo4CrSi3", "space_group": "I4/mcm", "property": "surface energy and work function", "of": {"face": "(1 1 0)", "termination": "half a plane of Si, with 2 Mo at 1.00 Å beneath it as cut"}, "method": {"name": "r²SCAN on a slab", "program": "dft", "known_error": "In our r²SCAN tests on four faces of Fe and Ni, work functions were 0.25 to 1.0 eV too low, and Fe's mean surface energy matched measurement; other magnets' are untested."}, "notes": ["The slab was started in the crystal's magnetic order, and no other was tried at the face.", "The surface stress is rough: in our test on one face of a metal, it went from 0.8 to 1.9 N/m with the mesh and the thickness.", "The moments are sizes, for each element's outermost atoms, however deep those lie. Each is within a sphere whose radius is about 0.4 of its atom's shortest bond, so a change in that bond at the face changes the value by that alone.", "The cut leaves half of one plane on each side, and a face that ends in a whole plane can have very different values.", "The cut breaks 36.8 Mo–Si (2.56 to 2.59 Å), 24.5 Mo–Mo (3.12 to 3.25 Å) and 3.1 Si–Si (2.40 Å) bonds per nm², for the two new faces together.", "The slab is bare and stoichiometric. A learned potential (PET-OMat) chose its cut and starting positions, from which r²SCAN relaxed it. A reconstruction may have been missed, and no other thickness was tried.", "The remaining notes are on the crystal's structure and ground state.", "r²SCAN can give a metal moments that are too large, or that the real one lacks, and can choose the wrong order."], "values": {"surface_energy_J_per_m2": 2.46, "work_function_eV": 4.77, "tensile_surface_stress_averaged_over_directions_N_per_m": 3.7, "outer_atoms_move_out_from_slab_middle_A": {"Si": -0.05}, "moment_within_spheres_of_topmost_atoms_μB": {"Cr": 2.13}, "their_moment_within_spheres_in_the_crystal_μB": {"Cr": 2.17}}, "structure": {"cell": {"a": 9.6, "c": 4.805}, "sites": [["Mo", "16k", 0.0792, 0.2259, 0], ["Cr", "4b", 0, 0.5, 0.25], ["Si", "4a", 0, 0, 0.25], ["Si", "8h", 0.1617, 0.6617, 0]], "relaxed_in": "r²SCAN", "starting_structure": "a guess, made by putting other elements into another crystal's structure, and relaxing or resizing it with learned potentials", "slab": {"atoms": 64, "thickness_A": 13.6, "surface_cell": {"a": 7.2, "b": 9.61, "gamma": 109.5}}}, "ground_state": {"method": "r²SCAN", "program": "dft", "energy_above_hull_meV_per_atom": 0, "magnetic_order": "antiferromagnetic"}, "notes_on_the_results": {"notes": ["Another cut of this face gives 2.5 J/m², as the mean of its two sides."]}, "run_times": {"this_property": ["The learned potential PET-OMat, first guess at the structure, which DFT may not use (32 atoms): 13 s on 4 vCPUs (AMD EPYC).", "The learned potential PET-OMat, screening and relaxations of candidate slabs, 4 runs: from 50 s (at most 96 atoms, 1 face) to 2.7 min (at most 96 atoms, 5 faces) on 16 vCPUs (AMD EPYC), summing to 5.7 min.", "r²SCAN relaxation in a fixed cell, 4 runs (spin-polarised, cell with vacuum): from 80 s (32 atoms, 64 k-points, 5 steps) to 6.0 min (96 atoms, 16 k-points, 5 steps) on 16 vCPUs, summing to 14 min.", "r²SCAN single point, 8 runs (spin-polarised): from 2.2 min (32 atoms, 720 k-points) to 6.6 min (96 atoms, 36 k-points, cell with vacuum) on 16 vCPUs, summing to 29 min.", "Together these used 13 vCPU-hours.", "These runs were for 4 cuts of its faces together."]}}